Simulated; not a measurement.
{"formula": "Cu2Mg3(AsO4)3", "space_group": "C2/c", "property": "effective masses", "method": {"name": "r²SCAN without spin–orbit coupling or phonons, as the bare bands' conductivity masses, averaged over each edge's carriers at 300 K", "program": "The DFT code and BoltzTraP2 26.3.1"}, "notes": ["A carrier's mass is the harmonic mean over directions.", "The distance to the next band is the least at one k-point, among the states within 0.1 eV of the edge.", "The moments are held in their order, which a real crystal may have lost at 300 K. Another order, even of nearly the same energy, can halve or double a heavy mass.", "Values are capped at 50 mₑ. A heavier mass is only rough, and the interpolation's noise can make it far too light.", "Coordinates of k are in the reciprocal axes of the conventional cell.", "The remaining notes are on the crystal's structure and ground state.", "r²SCAN can choose the wrong magnetic order, or give one to a crystal that really has none."], "caution": "Some of these results are doubtful; see the notes after them.", "structure": {"cell": {"a": 11.907, "b": 12.88, "c": 6.711, "beta": 112.84}, "sites": [["Cu", "4a", 0, 0, 0], ["Cu", "4e", 0, 0.4977, 0.25], ["Mg", "4e", 0, 0.7419, 0.25], ["Mg", "8f", 0.2126, 0.1573, 0.6192], ["As", "4e", 0, 0.2889, 0.25], ["As", "8f", 0.2321, 0.1177, 0.1228], ["O", "8f", 0.0363, 0.2197, 0.4782], ["O", "8f", 0.1075, 0.3819, 0.2668], ["O", "8f", 0.1155, 0.3911, 0.8158], ["O", "8f", 0.162, 0.1728, 0.8787], ["O", "8f", 0.1695, 0.0022, 0.6109], ["O", "8f", 0.2151, 0.1891, 0.3188]], "relaxed_in": "r²SCAN", "starting_structure": "a calculated one from the Materials Project"}, "values": {"electron_mass_mₑ": 35, "electron_masses_by_direction_mₑ": {"along b": 24, "at 6° from a": 25, "at 6° from the normal to the ab plane": "over 50"}, "electron_density_of_states_mass_mₑ": 15, "effective_density_of_conduction_states_at_300_K_per_cm3": 1.5e+21, "conduction_bottom_at": "zone-boundary point k = (0, 0, 0.5)", "distance_to_the_next_conduction_band_of_its_spin_eV": 1.42, "hole_mass_mₑ": 3.5, "hole_masses_by_direction_mₑ": {"along c": 1.2, "normal to the bc plane": "over 50", "along b": "over 50"}, "hole_density_of_states_mass_mₑ": 7.7, "effective_density_of_valence_states_at_300_K_per_cm3": 5.3e+20, "valence_top_at": "Γ", "distance_to_the_next_valence_band_of_its_spin_eV": 0.39}, "ground_state": {"method": "r²SCAN", "program": "dft", "energy_above_hull_meV_per_atom": 0, "magnetic_order": "antiferromagnetic", "kind_of_order_is_decided_in_this_method": false}, "notes_on_the_results": {"notes": ["Electrons, whose edge lies at the zone-boundary point k = (0, 0, 0.5): 24.3 mₑ along b, 25.3 at 6° from a and 220 at 6° from the normal to the ab plane, with a harmonic mean of 35.3. Their density-of-states mass, with all bands and valleys, is 15.4 mₑ. At the edge's own wavevector, the next band of its spin lies 2.71 eV higher. Among the states within 0.1 eV of the edge, that vertical distance falls to about 1.42 eV.", "Holes, whose edge lies at Γ: 1.19 mₑ along c, 71 normal to the bc plane and 5400 along b, with a harmonic mean of 3.50. Their density-of-states mass, with all bands and valleys, is 7.66 mₑ. At the edge's own wavevector, the next band of its spin lies 0.48 eV lower. Among the states within 0.1 eV of the edge, that vertical distance falls to about 0.39 eV.", "The gap of these bands, 0.46 eV, is well under HSE06's, 2.50, but HSE06 can overstate the gaps of such compounds, so either may be the nearer.", "The remaining notes are on the crystal's structure and ground state.", "The magnetic order is undecided, since the lowest states are too close to rank with confidence.", "Without a U, the gap in r²SCAN of a compound with moments on an open d shell can be several times too narrow."], "on_the_method": {"known_error": "We have no test on magnets or on bands as narrow as its electrons' and holes', whose masses depend strongly on the functional, and whose real carriers often hop as small polarons."}}, "run_times": {"this_property": ["r²SCAN single point with band energies, 6 runs (40 atoms, 90 k-points, spin-polarised): from 75 s (bands at 2 k-points) to 7.8 min (bands at 320 k-points) on 16 vCPUs (AMD EPYC), summing to 29 min.", "BoltzTraP2, band interpolation and Boltzmann transport (40 atoms, 6 bands, 512 irreducible k-points): 4 s on 4 vCPUs (Intel Xeon).", "Together these used 7.7 vCPU-hours."]}}